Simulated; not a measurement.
{"formula": "AgAuF2", "space_group": "R-3m", "property": "band gap", "method": {"name": "HSE06, without phonons or spin–orbit coupling, but for the values that name the coupling", "program": "dft", "known_error": "In our tests on 80 compounds of Cu or Ag, HSE06 missed the measured gap by 0.35 eV on average, and was usually too narrow."}, "notes": ["The change that spin–orbit coupling makes to the gap is from HSE06 made self-consistent with it.", "Coordinates of k are in the reciprocal axes of the conventional cell.", "The remaining notes are on the crystal's structure and ground state.", "r²SCAN puts Cu's and Ag's filled d levels too high, so such a compound's gap is typically 1 to 2 eV too narrow, and can close."], "values": {"band_gap_eV": 0.44, "gap_type": "indirect", "valence_top_at": "zone-boundary point k = (0, 0.5, 1)", "conduction_bottom_at": "Γ", "least_direct_gap_eV": 2.29, "least_direct_gap_at": "Γ", "band_gap_with_spin_orbit_eV": 0.35, "least_direct_gap_with_spin_orbit_eV": 2.08}, "structure": {"cell": {"a": 3.096, "c": 22.2}, "sites": [["Ag", "3a", 0, 0, 0], ["Au", "3b", 0, 0, 0.5], ["F", "6c", 0, 0, 0.4073]], "relaxed_in": "r²SCAN", "starting_structure": "a calculated one from the Alexandria database"}, "ground_state": {"method": "r²SCAN", "program": "dft", "energy_above_hull_meV_per_atom": 99, "band_gap_eV": 0.0, "band_gap_with_spin_orbit_eV": 0.0, "magnetic_order": "none"}, "run_times": {"this_property": ["HSE06 single point with band energies (4 atoms, 432 k-points, bands at 3 k-points): 21 s on 16 vCPUs (AMD EPYC).", "HSE06 single point (4 atoms, 432 k-points): 9 s on 16 vCPUs (AMD EPYC).", "HSE06+SOC single point (4 atoms, 432 k-points): 29 s on 16 vCPUs (AMD EPYC).", "Together these used 16 vCPU-minutes."]}}